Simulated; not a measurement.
{"formula": "C14H16N2O", "space_group": "P-1", "property": "band gap", "method": {"name": "HSE06, without phonons or spin–orbit coupling, but for the values that name the coupling", "program": "dft", "known_error": ""}, "notes": ["Coordinates of k are in the reciprocal axes of the conventional cell."], "values": {"band_gap_eV": 3.25, "gap_type": "direct", "valence_top_at": "zone-boundary point k = (0.5, −0.5, 0)", "conduction_bottom_at": "zone-boundary point k = (0.5, −0.5, 0)", "least_direct_gap_eV": 3.25, "band_gap_with_spin_orbit_eV": 3.25}, "structure": {"cell": {"a": 5.822, "b": 9.097, "c": 11.57, "alpha": 110.54, "beta": 87.64, "gamma": 98.66}, "sites": [["C", "2i", 0.0164, 0.1313, 0.2401], ["C", "2i", 0.0362, 0.1713, 0.8587], ["C", "2i", 0.054, 0.5821, 0.7187], ["C", "2i", 0.0914, 0.0254, 0.8416], ["C", "2i", 0.096, 0.7577, 0.778], ["C", "2i", 0.1197, 0.806, 0.2292], ["C", "2i", 0.1292, 0.3159, 0.9646], ["C", "2i", 0.2083, 0.849, 0.4313], ["C", "2i", 0.2276, 0.1659, 0.3186], ["C", "2i", 0.2165, 0.5201, 0.6106], ["C", "2i", 0.2764, 0.8399, 0.8729], ["C", "2i", 0.3142, 0.7289, 0.188], ["C", "2i", 0.4074, 0.7777, 0.3987], ["C", "2i", 0.46, 0.7155, 0.2744], ["H", "2i", -0.016, 0.371, 0.0158], ["H", "2i", 0.0789, 0.5282, 0.7874], ["H", "2i", 0.1265, 0.4573, 0.3131], ["H", "2i", 0.1627, 0.9012, 0.5277], ["H", "2i", 0.186, 0.1494, 0.4064], ["H", "2i", 0.1717, 0.3919, 0.5663], ["H", "2i", 0.2042, 0.5756, 0.5418], ["H", "2i", 0.2312, 0.4056, 0.9327], ["H", "2i", 0.2358, 0.2916, 0.029], ["H", "2i", 0.3087, 0.2879, 0.3372], ["H", "2i", 0.3547, 0.0875, 0.2738], ["H", "2i", 0.3535, 0.6869, 0.0904], ["H", "2i", 0.3768, 0.0837, 0.9719], ["H", "2i", 0.3966, 0.5451, 0.6428], ["H", "2i", 0.3858, 0.3408, 0.7537], ["H", "2i", 0.5182, 0.7714, 0.4692], ["O", "2i", 0.4149, 0.7793, 0.9148], ["N", "2i", 0.0649, 0.862, 0.3494], ["N", "2i", 0.2623, 0.9982, 0.9097]], "relaxed_in": "r²SCAN+rVV10", "starting_structure": "a measured one from the Crystallography Open Database"}, "ground_state": {"method": "r²SCAN+rVV10", "program": "dft", "energy_above_hull_meV_per_atom": 152, "band_gap_eV": 2.54, "magnetic_order": "none"}, "notes_on_the_results": {"notes": ["Spin–orbit coupling doesn't change the gap in r²SCAN on this structure, and so is taken not to change HSE06's.", "The remaining notes are on the crystal's structure and ground state.", "Its volume ends 8% smaller than in the measured structure from which it began. The calculation leaves out thermal and zero-point expansion."]}, "run_times": {"this_property": ["HSE06 single point with band energies (66 atoms, 24 k-points, bands at 4 k-points): 89 s on 32 vCPUs (Intel Xeon).", "r²SCAN single point, 2 runs (66 atoms): 8 s (24 k-points) and 15 s (72 k-points) on 16 vCPUs (AMD EPYC).", "r²SCAN single point with band energies, 2 runs (66 atoms, 24 k-points): 9 s (bands at 8 k-points) and 18 s (bands at 80 k-points) on 16 vCPUs (AMD EPYC).", "r²SCAN+SOC single point with band energies (66 atoms, 24 k-points, with a search for the band edges over many further k-points): 60 s on 16 vCPUs (Intel Xeon).", "Together these used 77 vCPU-minutes.", "Of these, the runs added for a study of the band edges with spin–orbit coupling (methods run: r²SCAN, r²SCAN+SOC) used 29 vCPU-minutes.", "A calculation may also rest on runs that weren't added for it."]}}